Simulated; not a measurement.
{"formula": "NiPtAg2", "space_group": "P4mm", "property": "plasma frequency and Fermi velocity", "method": {"name": "r²SCAN", "program": "The DFT code and BoltzTraP2 26.3.1", "known_error": "In our tests on 28 metals, its plasma frequencies missed the measured ones by 13% in the median and were mostly too high, most of all in the magnets Fe and FeSn, at 1.7 and 2.6 times the measured."}, "notes": ["BoltzTraP2 interpolated the bands from 3927 irreducible k-points. The sums over the Fermi surface are at 300 K, without spin–orbit coupling. The plasma frequency is Drude's, unscreened. All electrons are taken to have one mean free path λ, which isn't calculated. Correlations that make electrons heavier are left out.", "These are the figures of the magnetic order that is given, and can change much with that order.", "The remaining notes are on the crystal's structure and ground state.", "r²SCAN can give a metal moments that are too large, or that the real one lacks, and can choose the wrong order."], "caution": "The crystal's structure or ground state is in some doubt; see the notes after the results.", "values": {"plasma_frequency_eV": 4.87, "rms_fermi_velocity_1e5_m_per_s": 4.96, "resistivity_times_mean_free_path_1e-16_ohm_m2": 11.9, "lowest_plasma_frequency_eV": 3.37, "highest_plasma_frequency_eV": 5.46, "resistivity_times_mean_free_path_along_best_axis_1e-16_ohm_m2": 9.22, "resistivity_times_mean_free_path_along_worst_axis_1e-16_ohm_m2": 29.1}, "structure": {"cell": {"a": 2.792, "c": 7.749}, "sites": [["Ni", "1a", 0, 0, 0], ["Pt", "1b", 0.5, 0.5, 0.2097], ["Ag", "1a", 0, 0, 0.4821], ["Ag", "1b", 0.5, 0.5, 0.7604]], "relaxed_in": "r²SCAN", "starting_structure": "a calculated one from the Alexandria database"}, "ground_state": {"method": "r²SCAN", "program": "dft", "energy_above_hull_meV_per_atom": 103, "magnetic_order": "antiferromagnetic", "kind_of_order_is_decided_in_this_method": false}, "notes_on_the_results": {"notes": ["The plasma frequency is 5.46 eV in the ab plane and 3.37 along c, with a root mean square of 4.87. On their own k-mesh, these sums have 0.56 states per eV and atom at the Fermi level.", "The resistivity times λ is 9.22 × 10⁻¹⁶ Ω m² in the ab plane and 29.1 along c, with a harmonic mean of 11.9.", "The remaining notes are on the crystal's structure and ground state.", "The magnetic order is undecided, since the lowest states are too close to rank with confidence."]}, "run_times": {"this_property": ["r²SCAN single point with band energies, 35 runs (16 atoms, 392 k-points, spin-polarised): from 38 s (bands at 49 k-points) to 2.1 min (bands at 160 k-points) on 16 vCPUs, summing to 50 min.", "BoltzTraP2, band interpolation and Boltzmann transport, 4 runs (16 atoms): from 10 s (46 bands, 49 irreducible k-points) to 39 s (46 bands, 1,500 irreducible k-points) on 4 vCPUs (AMD EPYC), summing to 90 s.", "BoltzTraP2, band interpolation and Boltzmann transport (16 atoms, 46 bands, 3,927 irreducible k-points): 2.9 min on 32 vCPUs (AMD EPYC).", "Together these used 15 vCPU-hours."]}}